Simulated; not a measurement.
{"property": "cleavage", "host": "Pt2Si", "host_structure": "ThH2-type", "plane": "(0 0 1)", "series": ["The cleavage of ThH2-type Pt2Si", "The cleavage of ThH2-type crystals on (0 0 1)"], "definition": "The work of separation is the energy to part the crystal at a cut, per unit area, and so is the sum of the two new faces' energies. The rigid one moves the two sides apart with no atom relaxed, and the traction is its slope with the opening. The cut is the one with the lowest relaxed work that was found in the plane's own cell, and the lowest work also counts any wider cell that was searched. Griffith's toughness is the stress intensity at which a sharp mode-I crack on this plane releases the lowest work, by anisotropic elasticity in plane strain. It is given as a range over the directions of the crack's front. It leaves out lattice trapping and plastic flow, so a ductile metal's real toughness is far higher. The z axis is the plane's normal, so a slab's upper face is (0 0 1).", "method": "r²SCAN in VASP 6.6.1 (a patched build), on 18 atoms that are 17.9 Å thick, in a cell of 3.94 × 3.94 Å, with about 12.5 Å of vacuum once they're apart. The learned potential PET-MAD ranked 2 cuts of the plane's own cell, and searched the lowest for other forms, in 60 relaxations from shakes and bursts of heat. It searched 2 doubled cells likewise, for reconstructions and stepped cuts, in 686 more. r²SCAN then relaxed the starts that are listed, and every value and structure here is DFT's. No atom was added or removed, and a reconstruction of a longer period would be missed. Proposed forms in which a layer peels off were left out, since in a metastable crystal they begin another phase. So were clean faces on which the search's heat or hard shakes had put an atom on another element's site, or sunk one metal below another, which takes diffusion. The slab's middle, with 6 of its atoms, was held as in the crystal. The rest was relaxed on 64 k-points, and the energy is on 144 k-points, with Methfessel–Paxton smearing of 0.2 eV and, where its faces differ, a dipole correction. A relaxation had that only if the slab has a gap and its two vacuum levels differ by over 1 eV. The closed cell has the same points in the plane, and its cut was opened by lengthening its third vector, with fewer points along that as it opens, which can move the curve's tail by up to 3% of the work. All values are from plane waves to 600 eV and the PAW datasets Pt_sv_GW and Si. Stresses were corrected for the basis's Pulay stress. Moments, parallel on each face, were tried on any d elements among the atoms that lose bonds. A magnetic state is given if it's over 4 meV lower, so where moments are just setting in, a traction can be too high by a few per cent of the peak. PBEsol, RPBE and r²SCAN+rVV10 repeated the key energies, and the traction at r²SCAN's peak, as single points on its structures, strained to their own lattices, but for r²SCAN+rVV10, which is on r²SCAN's. The other functionals had the starting moments of r²SCAN's magnetic states, and tried no others. Bader's charges are from critic2. Neighbours are listed out to 3.01 Å, or to 1.22 times the nearest one's distance if that is more, and gaps are those on the k-mesh. There is no spin–orbit coupling, zero-point motion or temperature.", "known_errors": "The main method missed its check against published measurements, most of them taken from abstracts or at second hand: Griffith's toughness was off by 64% (1.3 MPa√m) at the median of 12 measured planes of metallic crystals, and too low in 9, as plastic flow adds to the real one, and the order was right in 60% of the pairs whose measurements differ by over 30%. The plane of lowest toughness was one that is seen to cleave most readily in 36 of 47 crystals. In a sample of planes, a finer k-mesh or a thicker slab moved the work by under 1%, but by 3% where a face reconstructs deeply. Single points in a second code, our DFT code, on the same structures gave most works within 2%, and all within about 4%. With dispersion a slab still attracts its images: twice the vacuum raised such functionals' works by up to 0.013 J/m², which is 3% of a layered crystal's. A harder search of the wider cells was then added wherever a wider form competes, except in metallic elements, but such a plane may have a still lower one. The traction is that of the cut of the lowest rigid work, and on the learned potential another cut's peak is over 10% lower in 4% of planes.", "rigid_work_of_separation_J_per_m2": {"r2SCAN": 3.93, "PBEsol": 4.17, "RPBE": 3.12, "r2SCAN+rVV10": 4.55}, "relaxed_work_of_separation_J_per_m2": {"r2SCAN": 3.77, "PBEsol": 4.02, "RPBE": 2.97, "r2SCAN+rVV10": 4.38}, "relaxed_work_of_separation_in_a_wider_cell_J_per_m2": {"r2SCAN": 3.07, "PBEsol": 3.33, "RPBE": 2.37, "r2SCAN+rVV10": 3.68}, "agreement_on_the_lowest_work": "The methods span 1.31 J/m², or 42% of their mean size.", "peak_traction_GPa": {"r2SCAN": 27.3, "PBEsol": 28.4, "RPBE": 23.6, "r2SCAN+rVV10": 28.9}, "agreement_on_the_traction": "The methods span 5.3 GPa, or 20% of their mean size.", "opening_at_the_peak_r2SCAN_ang": 0.6, "Griffith_toughness_r2SCAN_MPa_sqrt_m": [0.76, 0.79], "stiffness_along_the_normal_r2SCAN_GPa": 278, "cut": {"bonds_broken_in_the_cell": "4 Pt–Si of 2.47 Å, 2 Pt–Pt of 2.98 Å", "outermost_atoms": "1 Si on the upper face and 2 Pt on the lower", "gap_between_its_atomic_planes_ang": 1.49, "bonds_broken_per_nm2": 38.6, "rigid_work_per_broken_bond_r2SCAN_eV": 0.64}, "perfect_crystal_r2SCAN": {"space_group": "I4/mmm (139)", "conventional_cell_to_which_the_indices_refer": {"a_ang": 3.943, "c_ang": 5.959}, "atoms": [{"element": "Pt", "neighbours_ang": "4 Si at 2.471, 4 Pt at 2.788, 2 Pt at 2.979", "bader_charge_e": -0.8}, {"element": "Si", "neighbours_ang": "8 Pt at 2.471", "bader_charge_e": 1.61}]}, "rigid_opening_r2SCAN": {"columns": ["opening_ang", "energy_J_per_m2", "traction_GPa"], "rows": ["0 | 0.0 | -0.22", "0.15 | 0.115 | 14.2", "0.3 | 0.397 | 22.4", "0.45 | 0.768 | 26.3", "0.6 | 1.173 | 27.3", "0.8 | 1.706 | 25.6", "1.05 | 2.291 | 20.9", "1.4 | 2.9 | 14.0", "1.9 | 3.413 | 7.06", "2.6 | 3.734 | 2.79", "3.6 | 3.884 | 0.65", "apart | 3.934 | –"]}, "starts_on_the_coarser_mesh_r2SCAN": [{"start": "the rigid cut", "work_J_per_m2": 3.77, "ended": "as the one given"}, {"start": "a shake of the best", "work_J_per_m2": 3.77}, {"start": "the potential's lowest", "cells": 2, "cut": "another, which is stepped", "work_J_per_m2": 3.07, "ended": "as the one given"}, {"start": "the potential's lowest", "cells": 2, "cut": "another, which is stepped", "work_J_per_m2": 3.28}], "relaxed_slab_r2SCAN": {"work_function_eV": {"upper_face": 4.92, "lower_face": 5.54}, "outermost_atoms_of_the_upper_face": [{"element": "Si", "depth_ang": 0.0, "moved_outwards_ang": -0.06, "moved_sideways_ang": 0.0, "neighbours_ang": "4 Pt at 2.416", "bader_charge_e": 1.07}, {"element": "Pt", "depth_ang": 1.4, "moved_outwards_ang": 0.04, "moved_sideways_ang": 0.0, "neighbours_ang": "2 Si at 2.416, 2 Si at 2.485, 4 Pt at 2.788", "bader_charge_e": -0.92}], "outermost_atoms_of_the_lower_face": [{"element": "Pt", "depth_ang": 0.0, "moved_outwards_ang": -0.11, "moved_sideways_ang": 0.0, "neighbours_ang": "2 Si at 2.389, 4 Pt at 2.788, 1 Pt at 2.918", "bader_charge_e": -0.59}, {"element": "Si", "depth_ang": 1.35, "moved_outwards_ang": 0.04, "moved_sideways_ang": 0.0, "neighbours_ang": "4 Pt at 2.389, 4 Pt at 2.520", "bader_charge_e": 1.77}], "structure": {"cell_ang": [[3.943, 0.0, 0.0], [0.0, 3.943, 0.0], [0.0, 0.0, 28.9]], "atoms_ang": ["Pt -1.972 0.000 6.356", "Pt 0.000 1.972 6.356", "Si 1.972 -1.972 7.705", "Pt 0.000 -1.972 9.274", "Pt 1.972 0.000 9.274", "Si 3.943 -3.943 10.713", "Pt 1.972 -3.943 12.209", "Pt 3.943 -1.972 12.209", "Si 5.915 -5.915 13.698", "Pt 3.943 -5.915 15.188", "Pt 5.915 -3.943 15.188", "Si 7.886 -7.886 16.678", "Pt 5.915 -7.886 18.166", "Pt 7.886 -5.915 18.166", "Si 9.858 -9.858 19.672", "Pt 7.886 -9.858 21.184", "Pt 9.858 -7.886 21.184", "Si 11.829 -11.829 22.582"]}}, "slab_in_the_wider_cell_r2SCAN": {"cell": "5.58 × 5.58 Å", "sort": "a stepped cut, which shares the atoms otherwise between the sides", "work_function_eV": 4.99, "outermost_atoms_of_either_face": [{"element": "Si", "depth_ang": 0.0, "neighbours_ang": "4 Pt at 2.332", "bader_charge_e": 1.37}, {"element": "Pt", "depth_ang": 1.16, "neighbours_ang": "1 Si at 2.332, 2 Si at 2.426, 2 Pt at 2.719, 2 Pt at 2.857, 1 Pt at 2.946", "bader_charge_e": -0.84}], "structure": {"cell_ang": [[3.943, -3.943, 0.0], [3.943, 3.943, 0.0], [0.0, 0.0, 30.4]], "atoms_ang": ["Pt -3.991 1.972 7.802", "Pt -1.971 3.992 7.802", "Pt 0.049 1.972 7.802", "Pt 1.972 3.895 7.802", "Si -1.971 1.972 6.638", "Si 0.000 3.944 9.215", "Pt -5.914 3.945 10.747", "Pt -3.944 5.915 10.747", "Pt -1.971 3.943 10.747", "Pt 0.001 5.915 10.747", "Si -3.943 3.944 9.215", "Si -1.971 5.915 12.203", "Pt -7.886 5.915 13.698", "Pt -5.914 7.887 13.698", "Pt -3.943 5.915 13.698", "Pt -1.971 7.887 13.698", "Si -5.914 5.915 12.211", "Si -3.943 7.887 15.188", "Pt -9.857 7.887 16.678", "Pt -7.886 9.858 16.678", "Pt -5.914 7.887 16.678", "Pt -3.943 9.858 16.678", "Si -7.886 7.887 15.188", "Si -5.914 9.858 18.165", "Pt -11.830 9.858 19.629", "Pt -9.857 11.831 19.629", "Pt -7.885 9.858 19.629", "Pt -5.914 11.829 19.629", "Si -9.857 9.858 18.174", "Si -7.886 11.830 21.161", "Pt -13.800 11.878 22.574", "Pt -11.877 13.801 22.574", "Pt -9.857 11.781 22.574", "Pt -7.837 13.801 22.574", "Si -11.829 11.830 21.161", "Si -9.857 13.801 23.738"]}}, "run_times": ["r²SCAN relaxation of the crystal, in VASP (3 atoms): 499 s on 16 vCPUs (Intel Xeon).", "a search of cuts and their faces on the learned potential PET-MAD (18 atoms): 188 s on 16 vCPUs (AMD EPYC).", "r²SCAN relaxation of a slab, in VASP (18 atoms): 1,102 s on 16 vCPUs (Intel Xeon).", "r²SCAN trial of moments, in VASP (18 atoms): 1,172 s on 16 vCPUs (AMD EPYC).", "r²SCAN relaxation of a slab, from a shake, in VASP (18 atoms): 5,124 s on 16 vCPUs (Intel Xeon).", "r²SCAN single point of the closed cell, in VASP (18 atoms): 513 s on 16 vCPUs (AMD EPYC).", "r²SCAN single point of a slab, in VASP, 2 runs (18 atoms): 1,609 to 8,449 s each on 16 vCPUs (AMD EPYC).", "r²SCAN single point of a partly opened cut, in VASP, 10 runs (18 atoms): 401 to 685 s each on 16 vCPUs (AMD EPYC, Intel Xeon).", "PBEsol relaxation of the crystal, in VASP (3 atoms): 87 s on 16 vCPUs (AMD EPYC).", "PBEsol single point of the closed cell, in VASP (18 atoms): 162 s on 16 vCPUs (Intel Xeon).", "PBEsol single point of a slab, in VASP, 2 runs (18 atoms): 451 to 671 s each on 16 vCPUs (AMD EPYC, Intel Xeon).", "PBEsol single point of a partly opened cut, in VASP (18 atoms): 380 s on 16 vCPUs (AMD EPYC).", "RPBE relaxation of the crystal, in VASP (3 atoms): 82 s on 16 vCPUs (AMD EPYC).", "RPBE single point of the closed cell, in VASP (18 atoms): 206 s on 16 vCPUs (Intel Xeon).", "RPBE single point of a slab, in VASP, 2 runs (18 atoms): 657 to 684 s each on 16 vCPUs (AMD EPYC, Intel Xeon).", "RPBE single point of a partly opened cut, in VASP (18 atoms): 209 s on 16 vCPUs (Intel Xeon).", "r²SCAN+rVV10 single point of the closed cell, in VASP (18 atoms): 388 s on 16 vCPUs (Intel Xeon).", "r²SCAN+rVV10 single point of a slab, in VASP, 2 runs (18 atoms): 507 to 810 s each on 16 vCPUs (AMD EPYC).", "r²SCAN+rVV10 single point of a partly opened cut, in VASP (18 atoms): 535 s on 16 vCPUs (AMD EPYC).", "a search of faces in a wider cell on the learned potential PET-MAD, 4 runs (36 atoms): 547 to 1,007 s each on 16 vCPUs (AMD EPYC, Intel Xeon).", "r²SCAN relaxation of a slab, in VASP, 4 runs (36 atoms): 979 to 2,155 s each on 32 vCPUs (AMD EPYC).", "r²SCAN trial of moments, in VASP (36 atoms): 1,507 s on 32 vCPUs (AMD EPYC).", "r²SCAN single point of a slab, in VASP, 2 runs (36 atoms): 1,169 to 1,404 s each on 32 vCPUs (AMD EPYC, Intel Xeon).", "PBEsol single point of a slab, in VASP, 2 runs (36 atoms): 649 to 1,189 s each on 32 vCPUs (AMD EPYC).", "RPBE single point of a slab, in VASP, 2 runs (36 atoms): 722 to 815 s each on 32 vCPUs (AMD EPYC).", "r²SCAN+rVV10 single point of a slab, in VASP, 2 runs (36 atoms): 994 to 1,595 s each on 32 vCPUs (AMD EPYC).", "r²SCAN phonons and stiffness of the unstrained crystal, in VASP (24 atoms): 3,265 s on 32 vCPUs (AMD EPYC)."]}